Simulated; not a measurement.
{"property": "capture of carriers at a defect's level", "host": "silicon", "formula": "Si", "space_group": "Fd-3m", "defect": "As on a site of Si next to an interstitial Si", "symbol": "As_Si–Si_i", "level": "(+1/0)", "series": ["Capture at the levels of As_Si–Si_i in silicon", "Capture at the (+1/0) level of As_Si in silicon, alone and with a neighbouring defect", "Capture at the (+1/0) level of Si_i in silicon, alone and with a neighbouring defect"], "method": "Every value is calculated by DFT, and not measured, in our plane-wave PAW DFT code. Each is under its method's name: the screened hybrid HSE06; DD-r²SCAN, which is r²SCAN with a share of 1/ε∞ = 0.089 of unscreened exact exchange; the middle-range hybrid HISS; or plain r²SCAN, whose gap is too narrow. The cell has 216 sites, on r²SCAN's lattice, with a shifted 2×2×2 k-mesh and smooth cutoffs centred on 300 eV (HSE06 and HISS) and 390 eV (DD-r²SCAN and r²SCAN). Each charge's start came from a search of many sites, shapes and spins in r²SCAN and HSE06, on an earlier build. HSE06 relaxed those starts. To find two states that a downhill path joins, one charge's structure is then given the other charge and relaxed. Each method relaxed both states at those spins, and followed each along the line through the minima, with closed shells kept unpolarised. Lower electronic states were searched for at both minima's structures, and not at the other points. The points take a looser SCF tolerance than the default, which moved a test's energy by under 0.2 meV. Where the carrier leaves its orbital on the defect, the difference of the two curves is extended as a straight line. Levels have Kumagai and Oba's correction (Phys. Rev. B 89, 195205), and count from that method's own band edges. Cross-sections follow Alkauskas, Yan and Van de Walle (Phys. Rev. B 90, 075202), on each method's anharmonic curves. All take HSE06's electron–phonon coupling with the bands within 26 meV of the edge, uncorrected for the cell's charge, and a point charge's Sommerfeld factor at HSE06's harmonic mean mass. That analysis is by our own code. There is no spin–orbit coupling, dispersion term, vibrational entropy or narrowing of the gap by vibrations.", "lab_check": {"result": "This kind missed most of the marks that were set before it was compared with measurements. Only its levels passed. The figures are HSE06's, mostly for Si, Ge and GaN, and no gate oxide or silicon nitride was checked.", "levels": "Passed in HSE06 and DD-r²SCAN, and missed in the other two. 55 of 57 were found, and missed by 0.13 eV on average (10% of the gap), and by up to 0.67. DD-r²SCAN's missed by 0.13, HISS's by 0.18 and r²SCAN's by 0.28. Differences within a host missed by 0.14 eV, which is 90% of their mean size, though those over 0.2 eV had the right sign in 93% of pairs. The only three in oxides (Ga₂O₃ and ZnO) were all about 0.4 eV too shallow (34 to 71% of their depth). HSE06's gaps of GaN and AlN are 8% too narrow, and the other hybrids' 5 to 16% too wide. Oxides' gaps may be further off.", "relaxation_energies": "Missed. 20 were too large by 0.17 eV on average (53% of the measured mean), as an offset and not a factor, and the other hybrids' were larger still. In GaN about 0.07 eV of that comes from how the measured ones are defined. Changes within a host were good to 28%, and those over 0.1 eV had the right sign in 96% of pairs. Ten phonon energies were 37% too low, largely as they leave out the ions beyond the cell.", "light": "Missed. All 16 energies were too low, by 0.45 eV on average (17%; DD-r²SCAN's missed by 12% and HISS's by 11%) and by up to 1.3 in ZnO, though changes over 0.2 eV within a host all had the right sign. Ten widths in GaN were within 11% on average, but their order was unreliable.", "cross_sections": "Missed badly. 30 of 44 got a value. The 16 that release under three times their relaxation energy were off by a median factor of 10, and by up to 10⁵. The other 14 were off by a median factor of about 6,000, and by up to 10¹⁰ or more, nearly all too low, as were all 7 at attractive centres.", "barriers": "Missed. The cross-sections' own had a value for only 11, which missed by 0.02 eV on average, or as much as their size. Of the 16 classical barriers on the curves, 8 were under 0.1 eV, and the rest were 0.12 to 2.3 eV. So a high barrier or a small cross-section here doesn't show that the real capture is slow."}, "known_error": "A random sample, of 69 levels of 25 defects, was repeated in HSE06 in a cell about twice as large, at one k-point. In gaps over 2 eV the levels moved by 0.3% of the gap on average, the relaxation energies by 1.5% of their mean and the barriers by 5% of theirs. In narrower gaps those were 1.3%, 7% and 27%, the last mostly in a few cases. Cross-sections typically moved under twofold, but at worst by over 10⁵ (in Ge). By the later, fuller set of those repeats, about one in nine distances between the minima, and one in seven Huang–Rhys factors, moved by 10% or more. Searching 26 crossings in all coordinates changed their barriers by about 20% of their mean, and lowered 5 by over 0.1 eV. In a small cell, VASP's HSE06 repeated 172 sums of the two relaxation energies to 0.3% of their mean in the wider gaps, and to 0.5% in the narrower. In one more it ended in another electronic state, and was 55% higher. A barrier that rests on an extended curve is rough. Searching 61 defects again, with three times the random moves, found a lower state at 7 of their 183 stable charges (4%).", "definitions": "Q is the mass-weighted distance along the straight line from the higher charge's minimum (x = 0) to the lower's (x = 1). A charge's relaxation energy is its energy at the other's structure above its own minimum. Its phonon energy is from the cell's curvature along Q about that minimum, and its Huang–Rhys factor counts the phonons in its relaxation. A barrier on the curves is the least classical energy at which the two states meet, with the carrier at its band's edge. Tunnelling or a crossing off the line can make a real activation energy far lower, and a repulsive centre's field adds to it. Marcus's is (released − λ)²/4λ, for the mean relaxation energy λ, where the two are within twofold. A capture is inverted if it releases more than the final charge's relaxation energy. Light's energies are vertical ones, between the level and that band's edge. They're given where they lie in the gap and both charges keep the carrier on the defect, and don't show that it glows. A width is at half height, for a Gaussian. It takes one vibration along the line for all those in the cell, and so is narrower than they would give wherever soft and stiff ones both take part. A cross-section is for direct capture by many phonons alone, into one final structure, and is the coefficient over √(3kT/m), with the density-of-states mass. It leaves out capture through excited or hydrogen-like states, other vibrations, Auger capture and light, so a real one can be far larger. The carrier is taken to be in its band, though many oxides trap holes by themselves. A host's atom between the sites, with an empty site beside it, has sometimes just swung aside by about 1 Å, with its bonds whole. A small v is a vacancy.", "notes_with_values_in_HSE06_unless_they_name_another_method": ["Some of these results are doubtful; see the notes after them."], "band_gap_eV": {"HSE06": 1.14, "DD-r²SCAN": 1.15, "HISS": 1.42, "r²SCAN": 0.77}, "level_above_valence_band_eV": {"HSE06": 0.39, "DD-r²SCAN": 0.29, "HISS": 0.46, "r²SCAN": 0.13}, "distance_between_the_minima_u½Å": {"HSE06": 6.94, "DD-r²SCAN": 7.15, "HISS": 7.53, "r²SCAN": 6.9}, "longest_move_of_an_atom_Å": {"HSE06": 0.65, "DD-r²SCAN": 0.67, "HISS": 0.69, "r²SCAN": 0.66}, "states": [{"charge": 1, "net_spin_μB": 0, "structure_in_HSE06": "One Si lies between the sites, with 6 Si at 2.33 to 2.80 Å and 1 As at 2.41 Å. One As lies between the sites, with 5 Si at 2.36 to 3.01 Å. A 4-fold site of Si is empty, 1.56 Å from the Si and 1.18 Å from the As. Those two atoms are 2.41 Å apart.", "relaxation_energy_eV": {"HSE06": 0.3, "DD-r²SCAN": 0.26, "HISS": 0.29, "r²SCAN": 0.24}, "phonon_energy_meV": {"HSE06": 14, "DD-r²SCAN": 13, "HISS": 13, "r²SCAN": 13}, "Huang_Rhys_factor": {"HSE06": 22.0, "DD-r²SCAN": 20.0, "HISS": 22.0, "r²SCAN": 19.0}}, {"charge": 0, "net_spin_μB": 1, "structure_in_HSE06": "One As lies between the sites, with 5 Si at 2.27 to 2.82 Å. Of the host's other atoms, these have drawn apart: Si–Si from 2.36 to 3.86 Å.", "relaxation_energy_eV": {"HSE06": 0.31, "DD-r²SCAN": 0.34, "HISS": 0.44, "r²SCAN": 0.28}, "phonon_energy_meV": {"HSE06": 13, "DD-r²SCAN": 14, "HISS": 15, "r²SCAN": 13}, "Huang_Rhys_factor": {"HSE06": 24.0, "DD-r²SCAN": 25.0, "HISS": 29.0, "r²SCAN": 22.0}}], "electron_capture": {"reaction": "As_Si–Si_i(+1) + e⁻ → As_Si–Si_i(0)", "centre": "attractive", "energy_released_eV": {"HSE06": 0.75, "DD-r²SCAN": 0.86, "HISS": 0.95, "r²SCAN": 0.65}, "barrier_rests_on_an_extended_curve_in": "r²SCAN", "barrier_on_the_curves_eV": {"HSE06": "not found, as too few points count", "DD-r²SCAN": "not found, as too few points count", "HISS": "not found, as too few points count", "r²SCAN": "0.9 to 2.2, by where the extension begins"}, "Marcus's_barrier_eV": {"HSE06": 0.16, "DD-r²SCAN": 0.25, "HISS": 0.23, "r²SCAN": 0.14}, "emitted_light_eV": {"HSE06": 0.44, "DD-r²SCAN": 0.52, "HISS": 0.51, "r²SCAN": 0.36}, "its_width_at_0_K_eV": {"HSE06": 0.07, "DD-r²SCAN": 0.07, "HISS": 0.06, "r²SCAN": 0.07}, "absorbed_light_that_frees_the_carrier_eV": {"HSE06": 1.05, "DD-r²SCAN": 1.12, "HISS": 1.25}, "no_cross_section": "The curves give none."}, "hole_capture": {"reaction": "As_Si–Si_i(0) + h⁺ → As_Si–Si_i(+1)", "centre": "neutral", "energy_released_eV": {"HSE06": 0.39, "DD-r²SCAN": 0.29, "HISS": 0.46, "r²SCAN": 0.13}, "barrier_on_the_curves_eV": {"HSE06": 0.05, "DD-r²SCAN": 0.0, "HISS": 0.23, "r²SCAN": 0.04}, "Marcus's_barrier_eV": {"HSE06": 0.01, "DD-r²SCAN": 0.0, "HISS": 0.01, "r²SCAN": 0.02}, "emitted_light_eV": {"HSE06": 0.09, "HISS": 0.17}, "its_width_at_0_K_eV": {"HSE06": 0.07, "HISS": 0.07}, "absorbed_light_that_frees_the_carrier_eV": {"HSE06": 0.7, "DD-r²SCAN": 0.63, "HISS": 0.91, "r²SCAN": 0.41}, "direct_multiphonon_cross_section_at_300_K_cm²": {"HSE06": 7.1e-16, "DD-r²SCAN": 3.3e-15, "HISS": 1.5e-17, "r²SCAN": 2.7e-16}, "its_range_among_the_hybrids_in_decades": 2.3, "in_HSE06": {"coupling_eV_per_u½Å": 0.0018, "coupling_taken_at": "As_Si–Si_i(+1)", "Sommerfeld_factor_at_300_K": 1.0, "coefficient_at_300_K_cm³_per_s": 1.1e-08, "cross_section_cm²": {"150 K": 3.9e-16, "450 K": 8.7e-16}, "its_activation_energy_near_300_K_eV": 0.02}}, "agreement_between_methods": {"the_level_lies": {"in the gap's lower half": "HSE06, DD-r²SCAN, HISS and r²SCAN"}, "the_electron's_capture_is": {"inverted": "HSE06, DD-r²SCAN, HISS and r²SCAN"}, "the_hole's_capture_is": {"inverted": "HSE06, DD-r²SCAN and HISS", "not inverted": "r²SCAN"}, "range_of_λ_among_the_hybrids_as_percent_of_its_mean": 20}, "atoms_in_HSE06": {"orbital_that_takes_the_carrier": "By Löwdin's projections at x = 0.5 and one k-point, which can make like atoms differ, it has 30% on As1 (mostly p), 18% on Si1 (mostly p) and 6% on Si6 (mostly p), and 6% on the half of the atoms that is furthest from the defect.", "bonds_and_near_distances_that_change_most_Å_from_+1_to_0": ["Si4–As1 2.481 → 2.823", "Si5–As1 2.482 → 2.823", "Si9–As1 3.014 → 2.719", "Si1–Si5 2.659 → 2.368", "Si1–Si4 2.658 → 2.368", "Si1–As1 2.407 → 2.266"], "columns": "atom | place at x = 0, in Å from the defect's middle | move to x = 1, in Å | moments at x = 0 and 1, in μB", "nearest_atoms": ["Si1 | 0.30 -0.89 -0.89 | -0.32 0.40 0.40 | 0.00 0.07", "As1 | 0.14 0.81 0.81 | -0.23 0.31 0.31 | 0.00 0.37", "Si2 | -1.90 -1.44 -1.44 | 0.00 0.03 0.03 | 0.00 0.01", "Si3 | -1.94 1.59 1.59 | -0.20 0.20 0.20 | 0.00 0.03", "Si4 | 1.05 -1.35 1.62 | 0.01 -0.10 -0.23 | 0.00 0.04", "Si5 | 1.05 1.62 -1.35 | 0.01 -0.23 -0.10 | 0.00 0.04", "Si6 | 2.26 -2.65 0.03 | 0.15 -0.12 0.01 | 0.00 0.03", "Si7 | 2.26 0.03 -2.65 | 0.15 0.01 -0.12 | 0.00 0.03", "Si8 | -0.51 -2.78 -2.78 | 0.07 0.07 0.07 | 0.00 0.00", "Si9 | -0.47 2.90 2.90 | -0.05 0.12 0.12 | 0.00 0.03"]}, "curves_in_HSE06": {"columns": "x | Q in u½Å | the cell's energy in eV above its own minimum, of As_Si–Si_i(+1) | of As_Si–Si_i(0). Brackets mark a point that the curve leaves out, as one charge's electrons are changing their state there or before it, and a dash one that wasn't obtained.", "points": ["-1.16 | -8.06 | 2.594 | –", "-0.88 | -6.10 | 1.409 | (1.979)", "-0.61 | -4.23 | 0.619 | 1.147", "-0.42 | -2.89 | 0.264 | 0.743", "0.00 | 0.00 | 0.000 | 0.307", "0.17 | 1.16 | 0.025 | 0.236", "0.33 | 2.31 | 0.079 | 0.184", "0.50 | 3.47 | 0.136 | 0.132", "0.67 | 4.63 | 0.185 | 0.074", "0.83 | 5.78 | 0.233 | 0.023", "1.00 | 6.94 | 0.299 | 0.000", "1.43 | 9.94 | 0.714 | 0.253", "1.65 | 11.42 | 1.129 | 0.626", "1.92 | 13.33 | 1.945 | 1.422", "2.20 | 15.24 | 3.129 | 2.616"]}, "host_crystal": {"primitive_cell_Å": ["0.0000 2.7221 -2.7221", "-2.7221 -2.7221 0.0000", "0.0000 2.7221 2.7221"], "supercell_matrix": [[-3, -6, -3], [-3, 0, 3], [-3, 0, -3]], "nearest_image_Å": 16.3, "means_over_directions_in_HSE06": {"optical_permittivity": 11.22, "static_permittivity": 11.2}, "masses_of_one_band_and_valley_in_HSE06": {"electron": {"density_of_states": 0.32, "harmonic_mean": 0.26}, "hole": {"density_of_states": 0.57, "harmonic_mean": 0.22}}}, "notes_on_the_results": {"notes_with_values_in_HSE06_unless_they_name_another_method": ["In As_Si–Si_i(+1), As has left its site.", "In As_Si–Si_i(0), As has left its site.", "In HSE06 and HISS the carrier moves to other atoms on the way to the conduction band, and the curves follow it. Its first orbital might give a lower barrier.", "In HSE06, DD-r²SCAN, HISS and r²SCAN an atom moves by over 0.6 Å, so one straight vibration describes the change only roughly."]}, "run_times": ["HSE06 relaxation and search for lower electronic states in our DFT code, 3 runs (217 atoms): 28 to 36 s each on one H100.", "HSE06 in our DFT code: both charges' relaxations, the points of both curves, and the searches for lower electronic states (217 atoms): 331 s on one H100.", "HSE06 relaxation of the perfect supercell, and band edges in the primitive cell, in our DFT code (216 atoms): 23 s on one H200.", "HSE06 electron–phonon couplings with the band edges in our DFT code (217 atoms): 236 s on one H100.", "DD-r²SCAN in our DFT code: both charges' relaxations, the points of both curves, and the searches for lower electronic states (217 atoms): 654 s on one H100.", "DD-r²SCAN relaxation of the perfect supercell, and band edges in the primitive cell, in our DFT code (216 atoms): 20 s on one H200.", "HISS in our DFT code: both charges' relaxations, the points of both curves, and the searches for lower electronic states (217 atoms): 331 s on one H100.", "HISS relaxation of the perfect supercell, and band edges in the primitive cell, in our DFT code (216 atoms): 29 s on one H100.", "r²SCAN in our DFT code: both charges' relaxations, the points of both curves, and the searches for lower electronic states (217 atoms): 4,205 s on 32 vCPUs (Intel Xeon 6975P-C).", "r²SCAN relaxation of the perfect supercell, and band edges in the primitive cell, in our DFT code (216 atoms): 44 s on 32 vCPUs (AMD EPYC)."]}